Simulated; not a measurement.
{"what": "The least recoil energy that knocks OH off a surface, as in sputtering and in the ion step of plasma atomic layer etching", "surface": "a rearranged form of amorphous HfO₂ with F, then modified (added HF: 1 in the cell, or 0.8 per nm²)", "kick": "It's given to the group OH, led by its O, along the outward normal. All its atoms get the same velocity, whereas a real collision usually hits one. Of a recoil of the O alone, only 94% would be the motion of the group as a whole, so its threshold could be quite different.", "series": "Other records change the material, its ending, the modifier, its coverage, the kicked atoms or the angle.", "method": "Born–Oppenheimer molecular dynamics in plane-wave PAW DFT, with r²SCAN in VASP, a cutoff of 400 eV and no dipole correction. It has Γ alone, Gaussian smearing of 0.08 eV, whose free energy it follows, and the PAW files F, H, Hf_pv and O.", "search": "The kicked atoms are given one common velocity, and the rest start still, at 0 K. Velocity Verlet moves them on VASP's forces, with no thermostat and a time step that keeps each move under about 0.1 Å. As bonds stretch, the electrons are solved again from spin-polarised starts, and a lower state is taken. A trial near the threshold then goes back to about where that state became the lower. The energy that it still gains is added to the outward motion of the kicked atoms and their ligands. A trial ends once the leading atom has turned back, or has come clear, with whatever it carries, by 2.5 Å more than the covalent radii's sum and at least 4 Å, or by 0.8 Å less once it's over the whole slab and pulled by under 0.2 eV/Å. One that does neither in 1.6 ps or 700 steps, or that nears the slab's next image, counts as not leaving. One that is clear counts as leaving if it has energy to spare. That is its kinetic energy along the normal, less the binding that remains and the numerical drift of the total energy, of which a hot molecule, or one with atoms that weren't kicked, is charged only its rise's share. The binding comes from the slab and the fragment calculated apart, each neutral and as it stands. Kicks are tried until one that takes it off and one that doesn't lie within 6%. That assumes that a stronger kick never does less, which can fail where the atom runs into others or can take them with it. Where that seemed likely, a weaker kick was tried too.", "limits": "This is one site and one direction, and counts only the first flight. What leaves is taken to be neutral, and the electrons stay in their lowest state that was found. Their total spin is free to change, which a real flight may be too quick for, and would then cost more. There are no vibrations, which would spread the threshold, and no spin–orbit coupling, which would lower it for a heavy open-shell atom. It isn't the ion energy at which sputtering begins, since an ion passes on only part of its energy, and that has to be turned outwards.", "check_against_measurements": "Three thresholds in r²SCAN were checked against electron-beam damage. A threshold's largest part is the energy to free an atom, which was checked by 24 elements' cohesive energies, without zero-point or spin–orbit terms. In r²SCAN those are a mean of 0.36 eV (6%) off, and the differences between elements 0.51 eV (25%), of which 94% have the right sign. The three thresholds meet the marks that were set beforehand, and those differences miss theirs, of 20%. Neither check has a surface of this sort, so it's unchecked.", "slab": "Hf₂₈F₉H₇O₅₅, over 119 Å². The slab was cut from a glass that the learned potential PET-MAD-S 1.6 quenched from the melt, and that r²SCAN+rVV10 relaxed to zero stress. Its lower part is held, and carries three split water molecules. That potential placed the water, and annealed the slab, and r²SCAN+rVV10 then chose among several forms. The top's F atoms took the places of the hydroxyls from four split water molecules. This is one patch of 1.2 nm² of one glass, whose sites differ from each other and from other patches'. All that, and any count in its name, describes the surface as it was first made. A further search with nothing added, on learned potentials and then in DFT, found a rearranged form, which is the start here. Its energy against the first, in eV a cell, is -0.29 in r²SCAN+rVV10, -0.28 in RPBE and -0.23 in rev-vdW-DF2. Back bonds broken: 5 Hf–F and 4 Hf–O. New ones: 3 Hf–O and 4 Hf–F. A real surface needn't have this form. The modified layer is the lowest, in r²SCAN+rVV10 in our DFT code, of those that learned potentials proposed after 4,489 trial structures. A plasma leaves a layer that is less ordered, and often thicker. Its lattice is r²SCAN+rVV10's, from our DFT code. Its free atoms were relaxed in r²SCAN in VASP, to a largest force of 0.03 eV/Å.", "threshold_in_r²SCAN": {"eV": 10.7, "between_eV": [10.55, 11.13], "found": "where the spare energy vanishes, by interpolation", "the_O_leaves_just_above_it_as": "OH", "ratio_to_the_frozen_removal_energy": 1.63}, "the_kicked_atoms": {"about": "In r²SCAN, before the kick. Bonds are judged by distance, up to 1.25 times the covalent radii's sum, but none is counted between a compound's cations, and only one for an H on a non-metal. Bader's charges scatter by about 0.1 e between like atoms.", "kicked_mass_Da": 17.0, "depth_of_the_O_under_the_highest_atom_Å": 2.52, "bonds_to_the_rest_Å": {"O–Hf": [2.1, 2.22]}, "bonds_within_the_group_Å": {"O–H": [0.97]}, "Bader_charges_e": {"the_kicked_O": -1.31, "the_whole_group": -0.65, "mean_of_the_atoms_that_hold_it": {"Hf": 2.7}}, "the_slab's_gap_on_these_k_points_eV": 4.28}, "frozen_removal_energy": {"about": "The energy to take the kicked atoms far away with every atom frozen, theirs and the slab's, as single points on the r²SCAN structure. The slab and the free atoms are each neutral, and each the lowest that a few starting spins led to. The other methods start from r²SCAN's electronic states, and only rVV10 has long-range dispersion. Nothing relaxes, so it's more than a desorption energy.", "eV": {"r²SCAN": 6.55, "r²SCAN+rVV10": 6.67, "PBEsol": 6.77, "RPBE": 5.92, "HSE06": 6.4}, "the_methods": "agree that it costs energy", "spread_eV": 0.85, "spread_%_of_r²SCAN's": 13.1, "moments_in_r²SCAN_μB": {"free OH": 1, "the slab that is left": 1.0}}, "trials_in_r²SCAN": [{"kick_eV": 9.466, "outcome": "the O turned back", "after_fs": 105, "steps_calculated": 83, "highest_rise_of_the_group's_centre_Å": 3.33, "gained_by_changes_of_spin_state_eV": 0.01, "drift_of_the_total_energy_%_of_the_kick": 1.8}, {"kick_eV": 10.55, "outcome": "OH comes clear, but would fall back", "after_fs": 93, "steps_calculated": 79, "highest_rise_of_the_group's_centre_Å": 4.51, "kinetic_energy_along_the_normal_eV": 0.5, "binding_that_remains_eV": 0.64, "spare_eV": -0.21, "gained_by_changes_of_spin_state_eV": 0.03, "drift_of_the_total_energy_%_of_the_kick": 1.1}, {"kick_eV": 11.13, "outcome": "OH leaves", "after_fs": 77, "steps_calculated": 70, "highest_rise_of_the_group's_centre_Å": 4.5, "kinetic_energy_along_the_normal_eV": 1.11, "binding_that_remains_eV": 0.45, "spare_eV": 0.58, "gained_by_changes_of_spin_state_eV": 0.03, "drift_of_the_total_energy_%_of_the_kick": 1.0}, {"kick_eV": 11.83, "outcome": "OH leaves", "after_fs": 62, "steps_calculated": 58, "highest_rise_of_the_group's_centre_Å": 4.3, "kinetic_energy_along_the_normal_eV": 1.93, "binding_that_remains_eV": 0.32, "spare_eV": 1.52, "gained_by_changes_of_spin_state_eV": 0.01, "drift_of_the_total_energy_%_of_the_kick": 1.0}], "the_slowest_flight_that_left": {"about": "In r²SCAN, after the kick of 11.13 eV. The rise, the kinetic energy and the pull are along the normal, for the centre of mass of the kicked atoms with any ligands that hung on them, less any that have broken away. Their moment is that within the PAW spheres, which hold only part of it.", "columns": ["fs", "rise_Å", "kinetic_energy_eV", "the_cell's_potential_energy_eV", "pull_back_eV_per_Å", "moment_μB"], "rows": [[4.75, 0.53, 10.49, 0.65, 2.23, 0.0], [9.24, 1.0, 9.09, 1.99, 3.71, 0.0], [15.04, 1.55, 6.56, 4.16, 5.29, 0.0], [21.6, 2.05, 4.08, 5.55, 4.11, 0.0], [29.87, 2.55, 2.57, 5.9, 2.03, 0.32], [40.35, 3.07, 1.81, 6.45, 1.06, 0.46], [50.85, 3.51, 1.45, 7.14, 0.56, 0.53], [64.22, 4.03, 1.24, 7.64, 0.31, 0.54]], "hardest_pull_eV_per_Å": 5.32, "at_a_rise_of_Å": 1.61, "as_OH_comes_clear": {"angle_from_the_normal_deg": 31, "kinetic_energy_of_its_sideways_motion_eV": 0.39, "kinetic_energy_of_its_rotation_and_vibration_eV": 0.08, "kinetic_energy_of_the_slab_eV": 1.9, "largest_move_of_an_atom_of_the_slab_Å": 1.79}}, "tests_of_the_method": {"The frozen removal energy in r²SCAN on a shifted 2×2 mesh": {"eV": 6.55, "difference_eV": 0.0, "difference_%": 0.1}}, "structure": {"about": "In Å, with atoms counted from 0.", "cell": [[11.045, 0.0, 0.0], [-0.301, 10.819, 0.0], [0.0, 0.0, 26.7]], "symbols": ["O", "O", "O", "Hf", "Hf", "O", "O", "O", "Hf", "O", "Hf", "Hf", "O", "O", "O", "O", "O", "Hf", "O", "Hf", "Hf", "O", "O", "O", "O", "O", "O", "Hf", "O", "O", "Hf", "O", "Hf", "Hf", "O", "Hf", "O", "O", "O", "Hf", "O", "H", "H", "O", "H", "H", "O", "H", "H", "O", "Hf", "O", "O", "O", "O", "O", "Hf", "Hf", "O", "O", "Hf", "O", "O", "Hf", "O", "O", "O", "O", "Hf", "O", "Hf", "O", "Hf", "O", "O", "O", "O", "Hf", "Hf", "Hf", "Hf", "O", "O", "O", "Hf", "O", "O", "Hf", "O", "F", "F", "F", "F", "F", "F", "F", "F", "F", "H"], "positions": [[4.261, 1.958, 4.916], [9.528, 8.735, 4.066], [10.165, 4.413, 4.75], [1.026, 4.792, 4.981], [-0.088, 9.996, 4.558], [4.146, 7.474, 2.655], [6.901, 8.256, 4.61], [1.971, 3.436, 3.627], [3.057, 7.979, 4.209], [5.046, 4.194, 6.951], [2.333, 1.742, 4.914], [5.618, 2.347, 6.356], [9.872, 0.572, 5.287], [7.57, 2.533, 5.751], [1.544, 9.102, 3.87], [0.983, 5.385, 6.872], [2.018, 6.307, 4.3], [8.725, 8.243, 5.782], [9.403, 6.454, 6.39], [8.717, 4.309, 6.109], [5.617, 9.168, 6.042], [10.53, 9.066, 6.431], [4.279, 2.08, 8.061], [5.564, 0.263, 6.567], [1.72, 0.124, 5.932], [3.958, 7.954, 6.117], [6.887, 7.56, 6.973], [8.797, 1.012, 6.78], [7.66, 9.826, 6.836], [9.74, 2.813, 7.216], [-0.152, 6.857, 7.828], [7.726, 4.499, 7.956], [0.732, 10.249, 7.7], [0.517, 3.438, 7.92], [1.548, 3.061, 6.13], [6.206, 5.764, 7.69], [1.466, 8.172, 7.661], [6.846, 1.814, 8.203], [5.192, 9.052, 8.168], [3.387, 7.977, 8.179], [6.962, 5.309, 5.578], [6.879, 6.044, 4.958], [6.892, 8.544, 3.691], [1.034, 0.885, 3.479], [0.503, 1.544, 3.021], [2.618, 3.776, 3.006], [4.565, 9.685, 4.312], [4.377, 10.627, 4.22], [3.936, 6.808, 2.0], [4.202, 6.121, 8.353], [4.12, 3.982, 8.889], [9.339, 8.112, 8.732], [10.037, 0.154, 8.229], [10.322, 5.047, 8.618], [5.934, 4.495, 9.711], [2.813, 10.215, 8.582], [5.157, 0.306, 8.606], [7.335, 8.738, 8.74], [1.01, 1.483, 8.347], [3.943, 2.923, 10.865], [7.531, 3.066, 9.541], [-0.006, 3.152, 10.202], [0.293, 6.949, 9.961], [4.264, 4.975, 12.886], [6.725, 6.906, 9.4], [0.485, 9.859, 9.846], [4.523, 0.189, 10.545], [6.662, 10.527, 9.443], [10.835, 1.038, 10.002], [8.389, 4.355, 10.862], [10.218, 5.174, 10.592], [8.9, 1.673, 10.142], [2.348, 10.276, 10.719], [2.148, 3.97, 9.115], [6.599, 1.952, 10.994], [7.865, 8.94, 10.776], [2.895, 8.064, 10.156], [9.88, 8.537, 10.704], [7.071, 5.926, 11.055], [7.911, 0.172, 11.108], [4.932, 1.588, 11.971], [1.652, 1.284, 11.035], [9.615, 10.538, 11.389], [0.757, 5.085, 11.765], [1.899, 3.436, 11.089], [8.953, 6.696, 11.255], [3.184, 5.345, 11.119], [1.876, 6.91, 11.448], [5.48, 6.697, 12.182], [2.156, 8.958, 12.248], [4.841, 2.921, 13.493], [3.491, 0.41, 12.741], [6.535, 0.125, 12.653], [0.036, 7.882, 12.254], [2.577, 3.701, 13.059], [2.866, 6.578, 13.231], [4.56, 5.383, 14.705], [6.227, 4.52, 12.393], [5.083, 7.569, 12.065]], "held_atoms": [0, 1, 2, 3, 4, 5, 6, 7, 8, 9, 10, 11, 12, 13, 14, 15, 16, 17, 18, 19, 20, 21, 22, 23, 24, 25, 26, 27, 28, 29, 30, 31, 32, 33, 34, 35, 36, 37, 38, 39, 40, 41, 42, 43, 44, 45, 46, 47, 48], "kicked_atoms": [88, 98], "direction_of_the_kick": [0, 0, 1], "moves_of_over_0.2_Å_by_the_end_of_the_trial_at_11.13_eV": {"Hf 63": [-0.16, 0.0, 0.38], "O 86": [0.26, 0.15, 0.31], "O 88": [1.39, 0.58, 4.46], "F 90": [0.27, 0.09, -0.14], "F 94": [-0.07, -0.14, -0.22], "F 95": [0.05, 0.03, 0.28], "F 96": [-1.28, -1.25, 0.06], "F 97": [-0.13, 0.47, 0.12], "H 98": [1.33, -1.03, 5.03]}}, "run_times": ["r²SCAN relaxation in VASP (99 atoms): 730 s on 16 vCPUs (AMD EPYC).", "single point in VASP (r²SCAN), 7 runs (97 to 99 atoms): 147 to 5,716 s each on 16 vCPUs (AMD EPYC).", "single points of a free atom or molecule in VASP, in several spin states (r²SCAN), 4 runs (2 atoms): 43 to 71 s each on 16 vCPUs (AMD EPYC, Intel Xeon).", "a leg of a r²SCAN trajectory in VASP, 14 runs (99 atoms): 2,566 to 7,745 s each on 16 vCPUs (AMD EPYC, Intel Xeon).", "single points in VASP (r²SCAN, r²SCAN+rVV10, PBEsol, RPBE), 2 runs (97 to 99 atoms): 459 to 584 s each on 16 vCPUs (AMD EPYC).", "single points of a free atom or molecule in VASP, in several spin states (r²SCAN, r²SCAN+rVV10, PBEsol, RPBE) (2 atoms): 45 s on 16 vCPUs (AMD EPYC).", "r²SCAN single point in VASP, with Bader's charges by critic2 (99 atoms): 288 s on 16 vCPUs (AMD EPYC).", "single points in VASP (r²SCAN, HSE06), 2 runs (97 to 99 atoms): 783 to 2,279 s each on 16 vCPUs (AMD EPYC).", "single points of a free atom or molecule in VASP, in several spin states (r²SCAN, HSE06) (2 atoms): 62 s on 16 vCPUs (Intel Xeon)."]}